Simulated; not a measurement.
{"formula": "SnS", "space_group": "Cmcm", "property": "point defect", "of": {"defect": "S on Sn's site"}, "method": {"name": "HSE06 supercell at one k-point, with the atoms held where r²SCAN+rVV10 left them after a search in PBEsol, and corrected for its size", "program": "VASP 6.6.1, with our DFT code for the band gap and the permittivities, and pydefect 0.10.1 for the correction", "known_error": "This sort of defect wasn't checked systematically, but donors' levels deeper than 0.1 eV were 0.3 eV from measured ones on average, and anion vacancies' 0.5 eV."}, "notes": ["The remaining notes are on the crystal's structure and ground state.", "A real form can lie above another if it is made at high pressure or temperature. DFT can also misrank two forms, as r²SCAN puts rutile above anatase, and hcp Co above bcc."], "caution": "Some of these results are doubtful; see the notes after them.", "structure": {"cell": {"a": 4.062, "b": 11.565, "c": 4.063}, "sites": [["Sn", "4c", 0, 0.1251, 0.25], ["S", "4c", 0, 0.3476, 0.25]], "relaxed_in": "r²SCAN+rVV10", "starting_structure": "a calculated one from the Materials Project"}, "values": {"host_band_gap_eV": 0.56, "stable_charges": [0], "further_charges_may_be_stable": true, "transition_levels": []}, "ground_state": {"method": "r²SCAN+rVV10", "program": "our DFT code", "energy_above_hull_meV_per_atom": 23, "magnetic_order": "none"}, "notes_on_the_results": {"notes": ["By its imaginary polar vibration the perfect crystal would distort at 0 K, and these numbers are for the undistorted form.", "Charges from +2 to 0 were calculated, in a supercell of 48 atoms whose images lie 11.6 Å apart. There, at one mean-value k-point, away from Γ, VASP relaxed ten defect structures with PBEsol, and then, with r²SCAN+rVV10, the best at each charge that the defect held. A relaxation stops, often at its first step in the second functional, once it is predicted to gain under 4 meV more in the first or 8 meV in the second, and that gain is counted. One that runs out of steps may have up to 50 meV left. The size correction (after Kumagai and Oba) uses a static permittivity taken as 20 to over 200 by axis. In our DFT code's perturbation theory with r²SCAN a polar vibration is imaginary, at 97i cm⁻¹, so the crystal has no static permittivity of its own, and that vibration is taken as real and very soft.", "VASP then ran HSE06 on two of the defect's structures and on the perfect cell, with the atoms held. Those are the states that were stable in r²SCAN or might become so, and the hybrid hasn't tested any other charge. The valence-band top is the perfect cell's highest level, moved by r²SCAN's step from its k-point to the true top, and the gap of 0.6 eV is HSE06's by our DFT code. These values leave out spin–orbit coupling, which narrows the ground state's gap by 0.02 eV.", "The defect is neutral at every Fermi level, with no level found in the gap. No positive state was found to be stable in the gap (though the crossing (+1/0) lies only 0.20 eV inside the valence band). No negative state was found to be stable in the gap.", "Counting from the valence-band top, the study from r²SCAN+rVV10's energies, in the same gap, has no level in the gap.", "At a charge of 0, it has 2 S at 2.08 Å, where Sn had 5 S at 2.57 to 2.89 Å (of which 3 S are now 3.25 to 3.48 Å away), and lies 0.5 Å off the site.", "No run was made at a negative charge, since the search stops where PBEsol shows no level of the defect's own for more electrons, so such a state isn't ruled out.", "Places off the site weren't searched at a charge of +2, and so small an ion may lie lower at one. Only the nearest neighbours are listed, so longer bonds may be left out.", "The remaining notes are on the crystal's structure and ground state.", "The crystal lies 23 meV per atom above another structure of this formula, a measured one (COD 8104281) in space group Pnma.", "In r²SCAN+rVV10, a gap as narrow as this crystal's is often half the real one, or less."]}, "run_times": {"this_property": ["Our DFT code, r²SCAN single point, 2 runs (4 atoms): 3 s (120 k-points) and 7 s (400 k-points) on 4 vCPUs (AMD EPYC).", "Our DFT code, r²SCAN single point with band energies, 5 runs (4 atoms): from 5 s (240 k-points, bands at 10 k-points) to 8 s (240 k-points, bands at 239 k-points) on 4 vCPUs (AMD EPYC), summing to 30 s.", "Our DFT code, HSE06 single point with band energies (4 atoms, 300 k-points, bands at 5 k-points): 54 s on 16 vCPUs (Intel Xeon).", "Our DFT code, r²SCAN DFPT Γ-point phonons, permittivity and Born charges with their ground state (4 atoms, 240 k-points, 750-point k-mesh for the density and further k-points of its own for the field's response): 36 s on 16 vCPUs (AMD EPYC).", "pydefect, finite-size charge corrections, 7 runs: 2 to 3 s each on 4 vCPUs (AMD EPYC), summing to 18 s.", "Its runs, timed or not, include those on the perfect crystal, and the semilocal search for the defect's structures."]}}